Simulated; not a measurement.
{"formula": "Tl3Ga9O2S13", "space_group": "P-6", "property": "electric field gradients and quadrupole couplings", "method": {"name": "r²SCAN", "program": "dft", "known_error": "In our tests on 74 crystals, 83 quadrupole couplings of various elements lay typically 10% from the measured ones, and within 25% four times in five, though small ones can be far off."}, "notes": ["The gradients are for atoms at rest. Vzz is the tensor's principal value of largest size. A coupling is the size of eQVzz/h, for the isotope's tabulated quadrupole moment Q (Stone, IAEA, INDC(NDS)-0833, 2021). A site's number counts its element's sites in the structure's order.", "Spin–orbit coupling is left out, which can move the gradients at and beside Tl. In our tests it moved some heavy elements' by next to nothing, and Bi's in Bi₂Se₃ by over half.", "We haven't compared a gradient at Tl1, Tl2 and Tl3 with measurement, so the known error doesn't cover it.", "The remaining notes are on the crystal's structure and ground state.", "The gap in r²SCAN is typically 20 to 30% too narrow, by our tests.", "With spin–orbit coupling a gap in r²SCAN is usually too narrow, so it needn't be nearer the real one than the gap without."], "values": {"sites": {"Tl1": {"Vzz_1e21_V_per_m2": 11.5, "asymmetry": 0.0}, "Tl2": {"Vzz_1e21_V_per_m2": 2.24, "asymmetry": 0.0}, "Tl3": {"Vzz_1e21_V_per_m2": 6.11, "asymmetry": 0.0}, "Ga1": {"Vzz_1e21_V_per_m2": 6.72, "asymmetry": 0.79, "Vzz_axis": "at right angles to c", "isotope": "69Ga", "quadrupole_coupling_size_MHz": 27.8, "highest_NQR_line_MHz": 15.2}, "Ga2": {"Vzz_1e21_V_per_m2": 5.45, "asymmetry": 0.45, "Vzz_axis": "at 61° to its shortest bond (to O)", "isotope": "69Ga", "quadrupole_coupling_size_MHz": 22.5, "highest_NQR_line_MHz": 11.6}, "O": {"Vzz_1e21_V_per_m2": -10.5, "asymmetry": 0.0, "isotope": "17O", "quadrupole_coupling_size_MHz": 6.48, "highest_NQR_line_MHz": 1.94}, "S1": {"Vzz_1e21_V_per_m2": -12.1, "asymmetry": 0.0, "isotope": "33S", "quadrupole_coupling_size_MHz": 20.3, "highest_NQR_line_MHz": 10.1}, "S2": {"Vzz_1e21_V_per_m2": -12.4, "asymmetry": 0.63, "isotope": "33S", "quadrupole_coupling_size_MHz": 20.8, "highest_NQR_line_MHz": 11.1}, "S3": {"Vzz_1e21_V_per_m2": -8.84, "asymmetry": 0.12, "isotope": "33S", "quadrupole_coupling_size_MHz": 14.8, "highest_NQR_line_MHz": 7.43}, "S4": {"Vzz_1e21_V_per_m2": -11.1, "asymmetry": 0.5, "isotope": "33S", "quadrupole_coupling_size_MHz": 18.7, "highest_NQR_line_MHz": 9.71}}}, "structure": {"cell": {"a": 9.643, "c": 7.443}, "sites": [["Tl", "1a", 0, 0, 0], ["Tl", "1b", 0, 0, 0.5], ["Tl", "1c", "1/3", "2/3", 0], ["Ga", "3k", 0.072, 0.4566, 0.5], ["Ga", "6l", 0.4421, 0.2458, 0.2348], ["O", "2i", "2/3", "1/3", 0.2361], ["S", "1d", "1/3", "2/3", 0.5], ["S", "3j", 0.3616, 0.3337, 0], ["S", "3k", 0.3852, 0.3388, 0.5], ["S", "6l", 0.0222, 0.3176, 0.2453]], "relaxed_in": "r²SCAN", "starting_structure": "a calculated one from the Materials Project"}, "ground_state": {"method": "r²SCAN", "program": "dft", "energy_above_hull_meV_per_atom": 7, "magnetic_order": "none"}, "notes_on_the_results": {"notes": ["By Löwdin's projections, Ga1's p orbital along the axis of Vzz holds 0.52 electrons, and the two across it 0.58 each on average; Ga2's p orbital along the axis of Vzz holds 0.50 electrons, and the two across it 0.53 each on average. These counts move charge from anions to cations, so they compare only between sites with like neighbours, and to about 0.03 electron. In our tests an imbalance of under 0.2 electron followed the gradient poorly."]}, "run_times": {"this_property": ["r²SCAN single point with electric field gradients (27 atoms, 80 k-points): 15 s on 16 vCPUs (AMD EPYC).", "r²SCAN single point (27 atoms, 80 k-points): 15 s on 16 vCPUs (AMD EPYC).", "Together these used 8.0 vCPU-minutes."]}}